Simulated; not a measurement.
{"formula": "SrMoO4", "space_group": "P2_1/c", "property": "point defect", "of": {"defect": "C on O's site", "site": ["O", "4e", 0.3373, 0.6043, 0.0128]}, "method": {"name": "r²SCAN supercell at one k-point, searched from several starting structures in PBEsol, corrected for its size, and set against HSE06's band edges", "program": "VASP 6.6.1, with our DFT code for the band edges and the permittivity, and pydefect 0.10.1 for the correction", "known_error": "Twenty-four acceptors' levels were 0.26 eV from measured ones on average, and mostly too deep; formation energies were 0.5 eV off for Schottky and Frenkel pairs, nearly all in halides, and a like calculation of neutral oxygen vacancies was 0.8 eV off."}, "notes": ["The remaining notes are on the crystal's structure and ground state.", "In a wide-gap oxide of Ti, V, Nb, Ta, Mo or W, the gap in r²SCAN is typically 0 to 15% below the measured edge of absorption, by our tests."], "caution": "Some of these results are doubtful; see the notes after them.", "structure": {"cell": {"a": 7.088, "b": 7.521, "c": 8.726, "beta": 126.66}, "sites": [["Sr", "4e", 0.1727, 0.1522, 0.2731], ["Mo", "4e", 0.3152, 0.6653, 0.1965], ["O", "4e", 0.1239, 0.6498, 0.6116], ["O", "4e", 0.1845, 0.0025, 0.7486], ["O", "4e", 0.3373, 0.6043, 0.0128], ["O", "4e", 0.392, 0.2188, 0.113]], "relaxed_in": "r²SCAN", "starting_structure": "a guess, made by putting other elements into another crystal's structure, and relaxing or resizing it with learned potentials"}, "values": {"stable_charges": null, "transition_levels": null, "formation_energy_with_fermi_level_at_valence_band_top_eV": null, "formation_energy_with_fermi_level_in_mid_gap_eV": null}, "ground_state": {"method": "r²SCAN", "program": "our DFT code", "energy_above_hull_meV_per_atom": 53, "magnetic_order": "none"}, "notes_on_the_results": {"notes": ["Charges from +4 to −2 were calculated, in a supercell of 72 atoms whose images lie 10.3 Å apart. There, at one mean-value k-point, away from Γ, VASP relaxed 25 defect structures with PBEsol, and then, with r²SCAN, the best at each charge that the defect held. A relaxation stops, often at its first step in the second functional, once it is predicted to gain under 4 meV more in the first or 8 meV in the second, and that gain is counted. One that runs out of steps may have up to 50 meV left. The size correction (after Kumagai and Oba) uses a static permittivity of 7.6 to 11.5 by axis. Of three sites it is on the one that is lowest at a charge of −2, by 0.47 and 0.52 eV in PBEsol. Its other charges were started only there, and on another site its levels may differ. Of the four sites that O has, only three were calculated.", "The band edges are HSE06's, by our DFT code, 5.7 eV apart. Aligned by the mean electrostatic potential, HSE06's valence-band top lies 0.71 eV below r²SCAN's, and its conduction-band bottom 0.40 eV above r²SCAN's, whose gap is 4.64 eV with the supercell's settings. Unless it is said below, a deep level stays put while those edges move, so its depth changes by that edge's shift.", "The defect's levels aren't settled, since at a charge of +3 the whole cell rearranged. Started from the same rearrangement, the perfect supercell gains nothing that matters in PBEsol, so the rearrangement is the defect's own, and reaches too far for this cell.", "The study goes on without counting those runs of the defect, so none of the numbers below is settled. As the Fermi level rises through the gap, the defect's charge goes from +4 to +2, then +1, then 0, then −2. (+4/+2) lies 2.66 eV above the valence-band top and 3.08 eV below the conduction-band bottom. It takes more than one electron at once (negative U), and there the charge +3 lies 0.29 eV higher. (+2/+1) lies 3.08 eV above the valence-band top and 2.66 eV below the conduction-band bottom. (+1/0) lies 3.17 eV above the valence-band top and 2.58 eV below the conduction-band bottom. (0/−2) lies 4.21 eV above the valence-band top and 1.53 eV below the conduction-band bottom. It takes more than one electron at once (negative U), and there the charge −1 lies 0.14 eV higher.", "At a charge of −2, it has 1 Mo at 1.81 Å and 1 Sr at 2.71 Å, where O had 1 Mo at 1.76 Å and 1 Sr at 2.56 Å, and lies 0.6 Å off the site. At a charge of 0, it has 1 O at 1.39 Å and 1 Mo at 1.90 Å, where O had 1 Mo at 1.76 Å and 1 Sr at 2.56 Å (of which 1 Sr is now 2.77 Å away), and lies 2.4 Å off the site, and one O atom has moved 2.0 Å towards the defect's site. At a charge of +1, with one unpaired electron and 89% of the atoms' spin on one C, two O and one Mo, it has 1 O at 1.32 Å, where O had 1 Mo at 1.76 Å and 1 Sr at 2.56 Å (of which 1 Sr is now 2.92 Å away and 1 Mo is now 2.00 Å away), and lies 2.4 Å off the site, and one O atom has moved 1.7 Å towards the defect's site. At a charge of +2, it has 1 O at 1.25 Å, where O had 1 Mo at 1.76 Å and 1 Sr at 2.56 Å (of which 1 Sr is now 4.19 Å away and 1 Mo is now 2.07 Å away), and lies 1.8 Å off the site, and one Mo atom has moved 0.8 Å away from the defect's site. At a charge of +4, it has 2 O at 1.26 to 1.36 Å, where O had 1 Mo at 1.76 Å and 1 Sr at 2.56 Å (of which 1 Sr is now 3.00 Å away and 1 Mo is now 2.18 Å away), and lies 1.2 Å off the site, and 3 O atoms have moved 1.0 to 1.3 Å towards the defect's site.", "Formation energy, not settled: 3.61 eV with the Fermi level in mid-gap (−7.46 eV at the valence-band top and 1.05 eV at the conduction-band bottom), under the conditions of growth that favour the defect most, with chemical potentials, counted from the elements at 0 K, of 0.00 eV for C and −3.13 eV for O, in equilibrium with elemental C and solid SrMoO₃ from the Materials Project. Where the energy is below zero, the defect would form until it had moved the Fermi level.", "At a charge of +3 the defect can capture a hole from the valence-band top, which frees 2.95 eV. Its luminescence isn't settled, since its levels aren't, so these numbers are only for information. The atoms then move, by 4.1 amu^½ Å in mass-weighted distance, and give 1.42 eV to phonons, so the emission peaks at 1.54 eV. Of that relaxation, 0.50 eV is the correction for the cell's size, mostly for the ions' polarisation beyond it. The motion and its forces are only those within the cell. By the forces that set off that motion, the phonons' mean energy is 84 meV, and so the Huang–Rhys factor is 17. That makes the band 0.81 eV wide at half its height in the cold, and 0.84 eV at 300 K. The two states' parabolas cross 0.42 eV up, which is the classical barrier to capture without light. Any error in HSE06's gap passes into these energies. This capture is at the level (+4/+3), 2.95 eV above the valence-band top and 2.79 eV below the conduction-band bottom. That isn't among the levels above, since the state at a charge of +3 misses being stable by 0.29 eV where it comes nearest. In that state, with one unpaired electron and 48% of the atoms' spin on one Mo, it has 2 O at 1.29 to 1.38 Å, where O had 1 Mo at 1.76 Å and 1 Sr at 2.56 Å (of which 1 Sr is now 2.96 Å away and 1 Mo is now 2.05 Å away), and lies 1.1 Å off the site, and 3 O atoms have moved 1.0 to 1.3 Å towards the defect's site.", "At a charge of +4 and +3 at least one starting structure didn't settle, or rearranged the whole cell, and is left out.", "These further numbers aren't settled. Another state at a charge of +3 isn't counted, since the whole cell rearranged. If it is counted, then by r²SCAN's own states, at +4, +3, +2, +1, 0, −1 and −2, (+4/+3) lies 2.28 eV above the valence-band top, and (+3/+2) lies 2.69 eV below the conduction-band bottom. The formation energy in mid-gap is then 3.43 eV, under the conditions of growth that favour the defect most.", "No charge more positive than +4 was calculated, though it may reach one, so a level may be missing, and the formation energy too high. At a charge of 0 and +1 it has moved so far that it is really an interstitial beside a vacancy. Only the nearest neighbours are listed, so longer bonds may be left out.", "The remaining notes are on the crystal's structure and ground state.", "The crystal lies 53 meV per atom above another structure of this formula, one from the Materials Project in space group I4_1/a."]}, "run_times": {"this_property": ["Our DFT code, r²SCAN single point (24 atoms, 30 k-points): 12 s on 4 vCPUs (AMD EPYC).", "Our DFT code, HSE06 single point with band energies (24 atoms, 20 k-points, bands at 5 k-points): 2.6 min on 16 vCPUs (AMD EPYC).", "Our DFT code, r²SCAN single point with band energies (24 atoms, 48 k-points, bands at 4 k-points): 15 s on 4 vCPUs (AMD EPYC).", "Our DFT code, r²SCAN DFPT Γ-point phonons, permittivity and Born charges with their ground state (24 atoms, 30 k-points, further k-points of its own for the field's response): 71 s on 16 vCPUs (AMD EPYC).", "pydefect, finite-size charge corrections, 30 runs: 2 to 3 s each on 4 vCPUs, summing to 74 s.", "Its runs, timed or not, include those on the perfect crystal, and any on an element, but not those behind its hull of competing phases."]}}